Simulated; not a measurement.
{"formula": "Ti5VIr6", "space_group": "Immm", "property": "relaxed structure and formation energy", "method": {"name": "r²SCAN", "program": "dft", "known_error": "On magnetic metals in our tests, it missed measured formation enthalpies by 0.08 eV per atom and volumes by 2% on average. Its competing phases and elements may have used any of our builds. Put on one zero, their energies agreed within 0.13 meV per atom in nine of ten, but about one magnetic run in fifty ended in another state."}, "notes": ["A learned potential took the relaxation's first steps, and DFT finished it. No distortion of lower symmetry was looked for, except any that an order of spins or orbitals brings, so the crystal may be unstable against one.", "The values with spin–orbit coupling rest on a further run, with no atom moved and the spins started along c. All the others leave it out.", "The hull is built from a list of measured and predicted phases of these elements, in the same method. Most of those were relaxed by a learned potential and then loosely by DFT, which in a few left the potential's cell as it was.", "In our tests the cohesive energies of 22 transition metals missed by 0.4 eV per atom on average, and a compound carries its elements' errors in proportion.", "The states at the Fermi level are averaged over about 0.1 eV.", "A label such as Ti1 counts that element's sites, in the structure's order.", "The formation energy is relative to ω-Ti (lower in r²SCAN than its usual form), bcc V and fcc Ir.", "Our list of phases has no other structure of this formula, so none was compared.", "r²SCAN can give a metal moments that are too large, or that the real one lacks, and can choose the wrong order."], "values": {"formation_energy_eV_per_atom": -0.92, "energy_above_hull_meV_per_atom": 0, "cohesive_energy_eV_per_atom": 6.82, "band_gap_eV": 0.0, "states_at_fermi_level_per_eV_per_atom": 0.42, "unenhanced_sommerfeld_coefficient_mJ_per_K2_per_mol_of_atoms": 0.99, "density_g_per_cm3": 13.55, "volume_Å3_per_atom": 14.74, "magnetic_order": "antiferromagnetic", "kind_of_order_is_decided_in_this_method": true, "net_moment_μB_per_formula_unit": 0.0, "formation_energy_with_spin_orbit_eV_per_atom": -0.913, "band_gap_with_spin_orbit_eV": 0.0, "states_at_fermi_level_with_spin_orbit_per_eV_per_atom": 0.43, "dimensions_of_bonding": 3, "is_polar": false, "nearest_neighbours_Å": {"Ti–Ir": 2.58, "Ti–V": 2.72}, "neighbours": {"Ti1": "8 Ir (4 at 2.58 and 4 at 2.60 Å) and 4 Ti at 3.05 Å", "Ti2": "8 Ir (2 at 2.62, 4 at 2.81 and 2 at 2.83 Å), 2 V at 2.72 Å and 2 Ti at 2.97 Å [cuboctahedron]", "Ti3": "8 Ir (2 at 2.61, 4 at 2.65 and 2 at 2.71 Å) and 4 Ti (2 at 2.97 and 2 at 3.05 Å) [distorted cuboctahedron]", "V": "4 Ti at 2.72 Å and 8 Ir (4 at 2.76 and 4 at 2.85 Å) [cuboctahedron]", "Ir1": "6 Ti (2 at 2.58, 2 at 2.62 and 2 at 2.71 Å), 2 V at 2.85 Å and 5 Ir (4 at 2.91 and 1 at 3.06 Å)", "Ir2": "7 Ti at 2.60 to 2.83 Å, 1 V at 2.76 Å and 4 Ir (2 at 2.91 and 2 at 2.92 Å)"}, "lowest_mixture_of_other_formulas": [{"formula": "TiIr", "space_group": "Cmmm", "share_of_atoms": 0.5, "formation_energy_eV_per_atom": -0.957, "structure_is_from": "OQMD"}, {"formula": "Ti3Ir4", "space_group": "P-1", "share_of_atoms": 0.389, "formation_energy_eV_per_atom": -0.93, "structure_is_by_analogy": true}, {"formula": "V3Ir", "space_group": "Pm-3n", "share_of_atoms": 0.111, "formation_energy_eV_per_atom": -0.563, "structure_is_from": "the Materials Project"}], "energy_above_that_mixture_meV_per_atom": -18}, "structure": {"cell": {"a": 4.162, "b": 6.963, "c": 12.205}, "sites": [["Ti", "2a", 0, 0, 0], ["Ti", "4i", 0, 0, 0.3567], ["Ti", "4j", 0.5, 0, 0.1832], ["V", "2d", 0.5, 0, 0.5], ["Ir", "4h", 0, 0.2806, 0.5], ["Ir", "8l", 0, 0.2328, 0.1669]], "relaxed_in": "r²SCAN", "before_relaxation": {"source": "a calculated one from the Alexandria database", "space_group": "Immm", "cell": {"a": 4.161, "b": 7.026, "c": 12.237}, "sites": [["Ti", "2a", 0, 0, 0], ["Ti", "4i", 0, 0, 0.3569], ["Ti", "4j", 0.5, 0, 0.1836], ["V", "2d", 0.5, 0, 0.5], ["Ir", "4h", 0, 0.2789, 0.5], ["Ir", "8l", 0, 0.2342, 0.1666]]}}, "notes_on_the_results": {"notes": ["The relaxed crystal is itself among the listed phases, one from Alexandria."]}, "run_times": {"relaxation_and_ground_state": ["The learned potential PET-OMat, first guess at the structure, which DFT may not use (12 atoms): 11 s on 4 vCPUs (Intel Xeon).", "r²SCAN single point (12 atoms, 48 k-points, spin-polarised): 16 s on 4 vCPUs (AMD EPYC).", "r²SCAN single point (12 atoms, 480 k-points, spin-polarised): 14 s on 16 vCPUs (AMD EPYC).", "r²SCAN relaxation, 2 runs (12 atoms, spin-polarised): 20 s (480 k-points, 4 steps) and 25 s (243 k-points, 5 steps) on 16 vCPUs.", "r²SCAN single point, 5 runs (light settings): from 14 s (12 atoms, 240 k-points) to 89 s (24 atoms, 144 k-points, spin-polarised) on 4 vCPUs (AMD EPYC), summing to 3.1 min.", "r²SCAN single point (24 atoms, 180 k-points, spin-polarised, light settings): 4 s on one H100 GPU.", "r²SCAN single point, 3 runs (24 atoms, spin-polarised): from 23 s (120 k-points, light settings) to 56 s (240 k-points) on 16 vCPUs (AMD EPYC), summing to 1.9 min.", "r²SCAN single point with band energies (24 atoms, 240 k-points, bands at 164 k-points, spin-polarised): 2.1 min on 16 vCPUs (AMD EPYC).", "r²SCAN single point with density of states (24 atoms, 60 k-points, 480-point k-mesh for the density of states, spin-polarised): 5 s on one H100 GPU.", "r²SCAN+SOC single point with density of states (24 atoms, 60 k-points, 480-point k-mesh for the density of states): 2.0 min on 16 vCPUs (AMD EPYC).", "Together these used 2.1 vCPU-hours and 8 s of an H100."]}}